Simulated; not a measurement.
{"series": "Grain boundaries in Co (hcp): symmetric tilt about [0001]", "what_changes": "the tilt angle, which is 0° on (11-20)", "about": "These values are gathered from the members' own records, and the series may have further members that aren't given here. A pair of members is compared in the methods that have both. The methods disagree on it if two put it in opposite orders, each by more than any stated margin, and it's otherwise too close to tell if one is within that margin. Signs are counted likewise. A percentage is null where the mean size is within the margin. Agreement between methods doesn't show that they're right.", "quantities": [{"quantity": "the boundary's energy, in J/m²", "methods_and_checks": ["DFT at 0 K in the DFT code, on the lowest form that a search with potentials found, but for any that was set aside. The parted faces keep the boundary's repeat, with no larger reconstruction, and may keep part of the boundary. This sort missed its lab check, of clean boundaries in metals. The median of three of our higher-energy boundaries stood for a polycrystal. The energies were measured hot, and ours are at 0 K. Works of separation are unchecked."], "members": [{"member": "13.2°, Σ19 (32-50)[0001] symmetric tilt boundary"}, {"member": "21.8°, Σ7 (21-30)[0001] symmetric tilt boundary"}, {"member": "32.2°, Σ13 (31-40)[0001] symmetric tilt boundary"}, {"member": "38.2°, Σ7 (41-50)[0001] symmetric tilt boundary"}]}, {"quantity": "the work of separation, in J/m²", "methods_and_checks": ["DFT at 0 K in the DFT code, on the lowest form that a search with potentials found, but for any that was set aside. The parted faces keep the boundary's repeat, with no larger reconstruction, and may keep part of the boundary. This sort missed its lab check, of clean boundaries in metals. The median of three of our higher-energy boundaries stood for a polycrystal. The energies were measured hot, and ours are at 0 K. Works of separation are unchecked."], "members": [{"member": "13.2°, Σ19 (32-50)[0001] symmetric tilt boundary"}, {"member": "21.8°, Σ7 (21-30)[0001] symmetric tilt boundary"}, {"member": "32.2°, Σ13 (31-40)[0001] symmetric tilt boundary"}, {"member": "38.2°, Σ7 (41-50)[0001] symmetric tilt boundary"}]}, {"quantity": "the excess volume, in Å³/Å²", "methods_and_checks": ["DFT at 0 K in the DFT code, on the lowest form that a search with potentials found, but for any that was set aside. The parted faces keep the boundary's repeat, with no larger reconstruction, and may keep part of the boundary. This sort missed its lab check, of clean boundaries in metals. The median of three of our higher-energy boundaries stood for a polycrystal. The energies were measured hot, and ours are at 0 K. Works of separation are unchecked."], "members": [{"member": "13.2°, Σ19 (32-50)[0001] symmetric tilt boundary"}, {"member": "21.8°, Σ7 (21-30)[0001] symmetric tilt boundary"}, {"member": "32.2°, Σ13 (31-40)[0001] symmetric tilt boundary"}, {"member": "38.2°, Σ7 (41-50)[0001] symmetric tilt boundary"}]}]}